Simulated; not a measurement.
{"formula": "Co3Zn5", "space_group": "Fmmm", "property": "plasma frequency and Fermi velocity", "method": {"name": "r²SCAN", "program": "The DFT code and BoltzTraP2 26.3.1", "known_error": "In our tests on 28 metals, its plasma frequencies missed the measured ones by 13% in the median and were mostly too high, most of all in the magnets Fe and FeSn, at 1.7 and 2.6 times the measured."}, "notes": ["BoltzTraP2 interpolated the bands from 3241 irreducible k-points. The sums over the Fermi surface are at 300 K, without spin–orbit coupling. The plasma frequency is Drude's, unscreened. All electrons are taken to have one mean free path λ, which isn't calculated. Correlations that make electrons heavier are left out.", "These are the figures of the magnetic order that is given, and can change much with that order.", "The remaining notes are on the crystal's structure and ground state.", "r²SCAN puts the magnetic metals Cr, Fe and Co too low in energy beside many of their compounds, so one that has been made can seem unstable, most of all where that element is among its competing phases.", "r²SCAN can give a metal moments that are too large, or that the real one lacks, and can choose the wrong order."], "structure": {"cell": {"a": 5.069, "b": 7.599, "c": 10.241}, "sites": [["Co", "4a", 0, 0, 0], ["Co", "8i", 0, 0, 0.2497], ["Zn", "4b", 0, 0, 0.5], ["Zn", "16j", 0.25, 0.25, 0.127]], "relaxed_in": "r²SCAN", "starting_structure": "a calculated one from the Alexandria database"}, "values": {"plasma_frequency_eV": 2.58, "rms_fermi_velocity_1e5_m_per_s": 2.71, "resistivity_times_mean_free_path_1e-16_ohm_m2": 22.3, "lowest_plasma_frequency_eV": 2.22, "highest_plasma_frequency_eV": 2.87, "resistivity_times_mean_free_path_along_best_axis_1e-16_ohm_m2": 19.4, "resistivity_times_mean_free_path_along_worst_axis_1e-16_ohm_m2": 28.7}, "ground_state": {"method": "r²SCAN", "program": "dft", "energy_above_hull_meV_per_atom": 69, "magnetic_order": "antiferromagnetic"}, "notes_on_the_results": {"notes": ["The plasma frequency is 2.87 eV along a, 2.61 along b and 2.22 along c, with a root mean square of 2.58. On their own k-mesh, these sums have 0.43 states per eV and atom at the Fermi level.", "The resistivity times λ is 19.4 × 10⁻¹⁶ Ω m² along a, 20.7 along b and 28.7 along c, with a harmonic mean of 22.3."]}, "run_times": {"this_property": ["r²SCAN single point with band energies, 16 runs (16 atoms, 480 k-points, spin-polarised): from 23 s (bands at 407 k-points) to 76 s (bands at 320 k-points) on 16 vCPUs, summing to 14 min.", "BoltzTraP2, band interpolation and Boltzmann transport, 4 runs (16 atoms, 16 bands): from 3 s (75 irreducible k-points) to 10 s (1,222 irreducible k-points) on 4 vCPUs (AMD EPYC), summing to 21 s.", "BoltzTraP2, band interpolation and Boltzmann transport (16 atoms, 16 bands, 3,241 irreducible k-points): 32 s on 32 vCPUs (AMD EPYC).", "Together these used 4.0 vCPU-hours."]}}